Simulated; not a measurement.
{"material": "I4/mmm Gd₂BiO₂(101) on Pnma PdSi(011)", "family": "joints between two conductors", "design": {"substrate": "PdSi", "film": "Gd2BiO2", "fit": 1}, "method": "One abrupt interface between two stoichiometric slabs in vacuum, at 0 K, with the film strained to the substrate. Indices are on the axes of each space group's standard setting. Each crystal was relaxed beforehand in r²SCAN+rVV10 in VASP. The learned potential PET-MAD ranked its faces and endings, and with D3 chose the arrangement, and but for magnetic metals and some other magnets set the film's thinning and inner displacements and each slab's far face, which DFT holds as they are. r²SCAN+rVV10 in our DFT code (PAW, 480 eV, dipole correction) relaxed up to 6 Å on each side of the interface, and the same atoms of each slab alone, for up to three pairs of endings. The values are those of the pair with the highest work of separation less the cost of its two cuts, which is the potential's less what the bare slabs gain in DFT.", "check_against_measurements": {"summary": "The works were compared with published values for 30 pairs. The 6 pairs of solid elements, whose values rest on estimated surface energies, were 0.27 J/m² off (root mean square), but the 24 of a metal on a carbide, nitride or boride, mostly measured as liquid drops and then raised by 28% (the median by which the solid metals' calculated surface energies exceed their liquids' measured surface tensions), were 1.3 J/m² too high on average, and their differences hardly beat predicting none (1.15 against 1.26 J/m²). The work functions of 41 faces, nearly all of elements, were 0.31 eV off, and 0.11 eV too low on average. Works between other compounds, and the distance, are unchecked. About a fifth of the library was added after this comparison: most of its magnets, ordered alloys and semimetals, every crystal of over 24 atoms, and those with Pr, Nd or a noble gas.", "properties": {"work of separation": {"bar": "missed, with an error in a change of 1.18 J/m², against a bar of 0.45 and 1.44 for predicting no change", "least_change_taken_as_resolved": "1.45 J/m²"}, "contact potential": {"bar": "missed, with an error in a change of 0.41 eV, against a bar of 0.30 and 0.82 for predicting no change", "least_change_taken_as_resolved": "0.45 eV"}}}, "known_limit": "Where our DFT code holds a lanthanide's 4f shell in the core, it uses pslibrary's PAW files with an added f projector. That projector was set by agreement with VASP, so a repeat in VASP isn't wholly independent.", "warnings": ["The 4f electrons of Gd are held in the core, as for a trivalent atom, by pslibrary's PAW files with an added f projector that was set by agreement with VASP.", "Nothing tests how far the two crystals would react in time, or whether this interface could be grown. Other faces, endings or oxygen contents can give very different values."], "substrate": {"formula": "PdSi", "space_group": "Pnma", "lattice_lengths_A": [5.599, 3.411, 6.148], "face": "(011)", "cells_in_the_ending": 1, "outer_planes_before_relaxing": "Si₂, Pd₂ at 0.8 Å, Pd₂ at 1.1 Å, Si₂ at 1.9 Å", "on_the_relaxed_bare_face": "each element's outermost atom lies at a depth of 0.0 Å for Si and 0.8 Å for Pd", "bare_work_function_eV": 4.85}, "film": {"formula": "Gd2BiO2", "space_group": "I4/mmm", "lattice_lengths_A": [3.882, 3.882, 13.511], "face": "(101)", "cells_in_the_ending": 1, "outer_planes_before_relaxing": "O, Gd at 0.3 Å, Gd at 1.6 Å, O at 1.9 Å", "on_the_relaxed_bare_face": "each element's outermost atom lies at a depth of 0.0 Å for O, 0.5 Å for Gd and 2.5 Å for Bi", "note": "The lattice lengths are the unstrained crystal's, and the bare levels the strained film's.", "bare_work_function_eV": 2.3}, "fit": "3 cells of Gd₂BiO₂(101) on 2 of PdSi(011), with [1-3-1] along [11-1], in 78.7 Å² and 124 atoms; the film is strained by +0.0% and −3.9% in the plane and +3.5% along its normal", "values": {"work_of_separation_J_per_m2": 1.68, "shortest_distance_across_A": 1.69, "contact_potential_eV": -2.55}, "standard_errors": {}, "definitions": {"work_of_separation_J_per_m2": "The energy to part the interface into two relaxed slabs, with the film still strained.", "shortest_distance_across_A": "The shortest distance between an atom of the substrate and one of the film.", "contact_potential_eV": "The film's work function less the substrate's, on the bare faces that join."}, "search": ["the learned potential PET-MAD, with D3's dispersion, relaxed 48 placings of 3 pairs of endings, and has a work of separation of 1.56 J/m² for this one", "PdSi ends, before relaxing and in one cell of its face, in Si₂, Pd₂ at 0.8 Å, Pd₂ at 1.1 Å, Si₂ at 1.9 Å", "Gd₂BiO₂ ends, before relaxing and in one cell of its face, in O, Gd at 0.3 Å, Gd at 1.6 Å, O at 1.9 Å", "the potential has no spin, and was given Y in place of Gd"], "other_endings": ["in the same DFT with Gd₂BiO₂ ending in Bi, O at 0.9 Å, Gd at 1.2 Å, Gd at 2.5 Å, which ranks 0.26 J/m² behind: contact potential −1.44 eV and work of separation 1.43 J/m², with a bare work function of 3.41 eV for Gd₂BiO₂ and O–Si nearest across (its joined cell's furthest atom, of Bi, moved 1.39 Å; less sure, for a rearranged joined cell)", "in the same DFT with Gd₂BiO₂ ending in Gd, O at 0.3 Å, Bi at 1.2 Å, O at 2.2 Å, which ranks 0.30 J/m² behind: contact potential −2.23 eV and work of separation 1.53 J/m², with a bare work function of 2.62 eV for Gd₂BiO₂ and O–Si nearest across (its joined cell's furthest atom, of Gd, moved 0.83 Å)"], "bonding": "shortest distance across 1.69 Å (O–Si, the film's atom first); contacts within 1.17 times their covalent radii and 0.7 Å of both atoms' shortest: O–Si 2.5 per nm² at 1.69–1.70 Å, Gd–Si 5.1 per nm² at 3.03–3.58 Å, Gd–Pd 5.1 per nm² at 3.06–3.47 Å", "structure": {"cell_A": [[5.599, 7.031, 0.0], [-5.599, 7.031, 0.0], [0.0, 0.0, 38.4]], "symbols": "Si Si Pd Pd Pd Pd Si Si Si Si Pd Pd Pd Pd Si Si Si Si Pd Pd Pd Pd Si Si Si Si Pd Pd Pd Pd Si Si Si Si Pd Pd Pd Pd Si Si Si Si Pd Pd Pd Pd Si Si Si Si Pd Pd Pd Pd Si Si Si Si Pd Pd Pd Pd Si Si Bi O Gd Gd O Bi O Gd Gd O Bi O Gd Gd O Bi O Gd Gd O Bi O Gd Gd O Bi O Gd Gd O Bi O Gd Gd O Bi O Gd Gd O Bi O Gd Gd O Bi O Gd Gd O Bi O Gd Gd O Bi O Gd Gd O", "substrate_atoms": 64, "positions_from_the_learned_potential_A": [[-3.74, 7.65, 6.5], [0.95, 4.14, 6.51], [-2.8, 9.78, 7.25], [0.0, 13.3, 7.24], [2.73, 5.57, 7.54], [0.07, 2.05, 7.53], [-1.8, 7.66, 8.13], [-1.0, 11.18, 8.13], [-3.79, 9.13, 9.32], [0.99, 5.61, 9.32], [2.83, 4.21, 10.09], [-0.03, 7.73, 10.08], [2.79, 7.08, 10.39], [0.01, 3.56, 10.38], [-1.83, 9.18, 11.16], [-0.97, 12.7, 11.16], [1.81, 3.68, 12.23], [-4.64, 7.23, 12.26], [2.82, 5.8, 12.97], [-0.02, 9.34, 13.02], [-2.84, 8.68, 13.35], [0.02, 5.18, 13.3], [-1.8, 10.78, 14.05], [-1.01, 7.28, 14.04], [1.83, 5.2, 15.12], [0.99, 1.59, 15.34], [-2.69, 7.24, 15.95], [-0.12, 10.82, 15.99], [-2.8, 10.05, 16.09], [0.1, 6.63, 16.03], [3.55, 5.28, 16.79], [-0.95, 8.66, 17.08], [1.86, 7.65, 6.5], [0.95, 11.17, 6.51], [2.8, 9.78, 7.25], [0.0, 6.27, 7.24], [-2.87, 5.57, 7.54], [0.07, 9.08, 7.53], [3.8, 7.66, 8.13], [-1.0, 4.15, 8.13], [1.81, 9.13, 9.32], [0.99, 12.64, 9.32], [-2.77, 4.21, 10.09], [-0.03, 0.69, 10.08], [-2.81, 7.08, 10.39], [0.01, 10.59, 10.38], [3.77, 9.18, 11.16], [-0.97, 5.67, 11.16], [1.81, 10.75, 12.24], [0.99, 7.23, 12.22], [-2.8, 5.83, 13.04], [-0.02, 2.3, 13.08], [2.77, 8.68, 13.33], [0.02, 12.2, 13.37], [-1.84, 3.76, 14.02], [4.59, 7.27, 14.12], [-3.81, 5.18, 15.29], [0.98, 8.8, 15.29], [2.85, 7.38, 15.9], [0.02, 3.74, 15.77], [2.85, 10.14, 16.17], [-0.05, 13.63, 16.22], [-1.61, 5.21, 16.79], [-0.95, 1.7, 17.18], [2.67, 5.66, 31.9], [-2.92, 9.02, 31.75], [-1.06, 10.03, 31.44], [4.54, 7.61, 30.05], [2.68, 8.74, 29.71], [2.68, 4.84, 28.85], [4.55, 8.09, 27.86], [-1.06, 9.2, 27.51], [4.55, 6.49, 26.31], [2.68, 7.59, 25.97], [2.68, 3.75, 25.03], [4.55, 6.95, 24.08], [2.68, 8.05, 23.74], [-1.06, 12.34, 22.59], [2.66, 6.42, 22.15], [-3.12, 9.53, 21.14], [4.51, 5.72, 20.37], [2.71, 6.85, 19.98], [-0.96, 10.92, 19.11], [2.84, 5.15, 18.36], [0.81, 12.69, 31.9], [0.81, 9.02, 31.75], [2.67, 10.03, 31.44], [-2.92, 7.61, 30.05], [0.81, 1.71, 29.71], [0.82, 11.87, 28.85], [-2.92, 8.09, 27.86], [2.68, 9.2, 27.51], [-2.92, 6.49, 26.31], [-4.79, 7.59, 25.97], [0.81, 10.79, 25.03], [-2.92, 6.95, 24.08], [-4.78, 8.05, 23.74], [-2.91, 5.33, 22.56], [-4.79, 6.4, 22.16], [0.89, 9.48, 21.32], [-2.9, 5.77, 20.34], [-4.8, 6.77, 19.93], [-3.03, 3.93, 19.09], [0.81, 12.0, 18.67], [-1.06, 5.66, 31.9], [-1.06, 1.99, 31.75], [0.81, 3.0, 31.44], [0.81, 7.61, 30.05], [-1.06, 8.74, 29.71], [-1.05, 4.84, 28.85], [0.81, 8.09, 27.86], [0.81, 2.17, 27.51], [0.81, 6.49, 26.31], [-1.05, 7.59, 25.97], [-1.05, 3.75, 25.03], [0.81, 6.95, 24.08], [-1.05, 8.05, 23.74], [0.8, 5.32, 22.51], [-1.03, 6.45, 22.13], [-0.97, 2.52, 21.22], [0.82, 5.76, 20.16], [-1.07, 6.89, 19.94], [0.82, 4.09, 18.7], [-1.23, 5.11, 18.46]], "relaxed_positions_A": [[-3.74, 7.65, 6.5], [0.95, 4.14, 6.51], [-2.8, 9.78, 7.25], [0.0, 13.3, 7.24], [2.73, 5.57, 7.54], [0.07, 2.05, 7.53], [-1.8, 7.66, 8.13], [-1.0, 11.18, 8.13], [-3.79, 9.13, 9.32], [0.99, 5.61, 9.32], [2.83, 4.21, 10.09], [-0.03, 7.73, 10.08], [2.79, 7.08, 10.39], [0.01, 3.56, 10.38], [-1.83, 9.18, 11.16], [-0.97, 12.7, 11.16], [1.79, 3.71, 12.24], [-4.61, 7.24, 12.26], [2.85, 5.8, 13.02], [-0.01, 9.34, 13.01], [-2.85, 8.7, 13.35], [0.04, 5.2, 13.32], [-1.75, 10.76, 14.07], [-1.02, 7.32, 14.05], [1.82, 5.21, 15.18], [0.99, 1.61, 15.38], [-2.69, 7.25, 15.96], [-0.14, 10.84, 16.05], [-2.78, 10.05, 16.12], [0.08, 6.65, 16.03], [3.53, 5.29, 16.85], [-0.96, 8.63, 17.14], [1.86, 7.65, 6.5], [0.95, 11.17, 6.51], [2.8, 9.78, 7.25], [0.0, 6.27, 7.24], [-2.87, 5.57, 7.54], [0.07, 9.08, 7.53], [3.8, 7.66, 8.13], [-1.0, 4.15, 8.13], [1.81, 9.13, 9.32], [0.99, 12.64, 9.32], [-2.77, 4.21, 10.09], [-0.03, 0.69, 10.08], [-2.81, 7.08, 10.39], [0.01, 10.59, 10.38], [3.77, 9.18, 11.16], [-0.97, 5.67, 11.16], [1.79, 10.78, 12.25], [1.02, 7.24, 12.23], [-2.79, 5.82, 13.12], [-0.02, 2.3, 13.08], [2.76, 8.71, 13.34], [0.04, 12.22, 13.39], [-1.81, 3.76, 14.05], [4.58, 7.3, 14.14], [-3.84, 5.19, 15.4], [0.97, 8.83, 15.32], [2.84, 7.39, 15.95], [0.02, 3.76, 15.82], [2.87, 10.13, 16.2], [-0.08, 13.65, 16.24], [-1.62, 5.22, 16.84], [-0.95, 1.7, 17.24], [2.66, 5.65, 32.01], [-2.94, 9.01, 31.85], [-1.07, 10.02, 31.55], [4.53, 7.6, 30.15], [2.66, 8.73, 29.82], [2.67, 4.83, 28.96], [4.53, 8.08, 27.96], [-1.07, 9.18, 27.62], [4.53, 6.47, 26.42], [2.67, 7.58, 26.08], [2.67, 3.74, 25.14], [4.53, 6.93, 24.19], [2.67, 8.03, 23.85], [-1.07, 12.28, 22.68], [2.65, 6.41, 22.23], [-3.16, 9.51, 21.19], [4.49, 5.71, 20.45], [2.7, 6.9, 20.08], [-0.98, 10.89, 19.17], [2.84, 5.19, 18.4], [0.79, 12.68, 32.01], [0.8, 9.01, 31.85], [2.66, 10.02, 31.55], [-2.94, 7.6, 30.15], [0.8, 1.7, 29.82], [0.81, 11.86, 28.96], [-2.93, 8.08, 27.96], [2.66, 9.18, 27.62], [-2.93, 6.47, 26.42], [-4.8, 7.58, 26.08], [0.8, 10.77, 25.14], [-2.93, 6.93, 24.19], [-4.8, 8.03, 23.85], [-2.93, 5.26, 22.67], [-4.81, 6.37, 22.26], [0.83, 9.46, 21.39], [-2.9, 5.73, 20.44], [-4.82, 6.77, 20.03], [-3.03, 3.87, 19.18], [0.81, 11.98, 18.74], [-1.07, 5.65, 32.01], [-1.07, 1.98, 31.85], [0.8, 2.99, 31.55], [0.8, 7.6, 30.15], [-1.07, 8.73, 29.82], [-1.06, 4.83, 28.96], [0.8, 8.08, 27.96], [0.8, 2.15, 27.62], [0.8, 6.47, 26.42], [-1.07, 7.58, 26.08], [-1.07, 3.74, 25.14], [0.8, 6.93, 24.19], [-1.06, 8.03, 23.85], [0.79, 5.27, 22.61], [-1.05, 6.43, 22.23], [-0.92, 2.51, 21.29], [0.8, 5.76, 20.22], [-1.09, 6.92, 20.05], [0.82, 4.07, 18.75], [-1.26, 5.13, 18.49]], "largest_force_eV_per_A": 0.027}, "run_times": ["structure search with the learned potential PET-MAD and D3 (124 atoms): 320 s on 16 vCPUs (AMD EPYC).", "r²SCAN+rVV10 relaxation of a slab in our DFT code, 6 runs (60 to 124 atoms): 127 to 876 s each on 16 vCPUs (AMD EPYC).", "r²SCAN+rVV10 single point of a slab in our DFT code, 6 runs (60 to 124 atoms): 204 to 1,245 s each on 16 vCPUs (AMD EPYC, Intel Xeon).", "r²SCAN+rVV10 relaxation of a slab in our DFT code (64 atoms): 75 s on 16 vCPUs (AMD EPYC).", "r²SCAN+rVV10 single point of a slab in our DFT code (64 atoms): 52 s on 16 vCPUs (AMD EPYC)."]}